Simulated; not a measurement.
{"formula": "Na2PaNp2Se6", "space_group": "C2/m", "property": "magnetic ground state among collinear orders", "method": {"name": "r²SCAN+rVV10", "program": "dft", "known_error": "On compounds of Ce, Yb and the actinides in our tests, it told rightly whether a magnet has a net moment or is an antiferromagnet in 29 of 41, and gave moments to 30 of 43 that have no magnetic order."}, "notes": ["The moments are spins alone, and a site's is that within a sphere whose radius is about 0.4 of its atom's shortest bond.", "The values with spin–orbit coupling rest on a further run, with no atom moved and the spins started along c. All the others leave it out. A small change in an actinide's spin doesn't show that the coupling matters little.", "Few compounds of Pa have been made, so a missing competing phase is likelier than usual.", "A partly filled 5f shell has several states in r²SCAN, and a calculation can end in one that is up to 0.1 eV per atom above the lowest, with another gap and another ranking of the magnetic orders.", "The moments on protactinium and neptunium are the spins alone, without the orbital moment, which opposes the spin and is usually as large or larger. The real moments on protactinium and neptunium, and their order, may be quite different, or they may vanish.", "r²SCAN puts the filled 5f levels of protactinium and neptunium too high and the empty ones too low, so the real gap may be much wider than r²SCAN's.", "With spin–orbit coupling a gap in r²SCAN+rVV10 is usually too narrow, so it needn't be nearer the real one than the gap without."], "caution": "Some of these results are doubtful; see the notes after them.", "structure": {"cell": {"a": 7.348, "b": 12.65, "c": 7.212, "beta": 109.8}, "sites": [["Na", "4g", 0, 0.1688, 0], ["Pa", "2c", 0, 0, 0.5], ["Np", "4h", 0, 0.3347, 0.5], ["Se", "4i", 0.2449, 0, 0.2649], ["Se", "8j", 0.2403, 0.1643, 0.7338]], "relaxed_in": "r²SCAN+rVV10", "starting_structure": "a calculated one from the Alexandria database"}, "values": {"magnetic_order": "antiferromagnetic", "kind_of_order_is_decided_in_this_method": false, "net_moment_μB_per_formula_unit": 0.0, "site_moments_μB": {"Pa": [0.96, -0.96], "Np": [3.69, -3.69]}, "with_spin_orbit": {"sizes_of_spin_moments_μB": {"Pa": 0.87, "Np": 3.56}}, "without_it_on_the_same_k_points": {"sizes_of_spin_moments_μB": {"Pa": 0.96, "Np": 3.69}}, "list_of_orders": [{"order": "parallel spins", "energy_meV_per_magnetic_atom": 0}, {"order": "spins opposed in all of the Np–Np pairs at 4.19 Å, half of the Np–Pa pairs at 4.22 Å, all of the Np–Np pairs at 4.24 Å, half of the Np–Pa pairs at 7.23 Å and none of the Pa–Pa pairs at 7.23 Å", "energy_meV_per_magnetic_atom": 0.1}, {"order": "spins opposed in none of the Np–Np pairs at 4.19 Å, none of the Np–Pa pairs at 4.22 Å, none of the Np–Np pairs at 4.24 Å, all of the Np–Pa pairs at 7.23 Å and all of the Pa–Pa pairs at 7.23 Å", "energy_meV_per_magnetic_atom": 0.4}, {"order": "the ground state's order (spins opposed in all of the Np–Np pairs at 4.19 Å, half of the Np–Pa pairs at 4.22 Å, all of the Np–Np pairs at 4.24 Å, half of the Np–Pa pairs at 7.23 Å and all of the Pa–Pa pairs at 7.23 Å)", "energy_meV_per_magnetic_atom": 0.8}]}, "ground_state": {"method": "r²SCAN+rVV10", "program": "dft", "energy_above_hull_meV_per_atom": 38}, "notes_on_the_results": {"notes": ["By their coarse meshes of k-points, the list's energies can be several meV off.", "The magnetic order is undecided, since the lowest states are too close to rank with confidence. One of them has a net moment of 1.0 μB per formula unit, and the values are for another. Spins are opposed in all of the Np–Np pairs at 4.18 Å and in half of the Np–Pa pairs at 4.23 Å.", "This is the lowest state found from 18 collinear starts. The list's distances and energies, per Pa or Np atom, are from rougher runs with fewer k-points, on the structure relaxed from parallel spins. With the two compared states relaxed and with the full k-points, this state lies 6.0 meV per Pa or Np atom below parallel spins. In the rougher runs, an opposed order at +0.8 meV per Pa or Np atom has a gap in r²SCAN+rVV10 that is 0.20 eV wider than parallel spins'. The list leaves out further states, from +6.2 up.", "The ground state's band edges weren't searched for again with spin–orbit coupling, so its gap with that may be too wide."]}}